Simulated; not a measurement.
{"formula": "TlPbMnCl5", "space_group": "C2/c", "property": "magnetic ordering temperature, exchange couplings and magnons", "method": {"name": "r²SCAN+U+rVV10 (U = 1.7 eV on Mn) fit to collinear orders' energies, with a classical Monte Carlo", "program": "The DFT code and UppASD 6.0.2", "known_error": "On oxides and fluorides with a U it was mostly too low, and came within a quarter of the measured ordering temperature for 7 of 9 in our first test but only 1 of 11 in a second, where it gave 0.1 to 2 times the measured one, and it was far too high for a ferromagnetic iodide."}, "notes": ["These values belong to the calculated collinear order, which may well not be the real one, and another order would have others.", "The couplings are from the energies of collinear orders, with the relaxed crystal held. 15 runs were made, in cells of up to 32 atoms. The k-meshes have 12 to 27 points.", "The Curie–Weiss temperature is much rougher than an ordering temperature, and can have the wrong sign where couplings compete.", "A coupling's neighbours are the number of such pairs that an atom of its first site has, on average.", "With the same couplings, quantum spins S would have mean-field and Curie–Weiss temperatures (S + 1)/S times as large as these classical ones.", "With a U the couplings and magnons may still be too strong. Classical spins order too low, which can hide that in the temperature.", "The values leave out spin–orbit coupling.", "The remaining notes are on the crystal's structure and ground state.", "In our tests on five chlorides and bromides, the gap in r²SCAN with a U was up to 1.5 eV too narrow.", "With spin–orbit coupling a gap in r²SCAN+U+rVV10 is usually too narrow, so it needn't be nearer the real one than the gap without.", "r²SCAN+U+rVV10 can choose the wrong magnetic order, or give one to a crystal that really has none."], "caution": "Some of these results are doubtful; see the notes after them.", "structure": {"cell": {"a": 8.904, "b": 12.398, "c": 9.683, "beta": 112.3}, "sites": [["Tl", "4e", 0, 0.355, 0.25], ["Pb", "4a", 0, 0, 0], ["Mn", "4e", 0, 0.6815, 0.25], ["Cl", "4e", 0, 0.111, 0.25], ["Cl", "8f", 0.1311, 0.2085, 0.63], ["Cl", "8f", 0.1707, 0.4271, 0.9521]], "relaxed_in": "r²SCAN+U+rVV10 (U = 1.7 eV on Mn)", "starting_structure": "a calculated one from the Alexandria database"}, "values": {"neel_temperature_K": null, "mean_field_temperature_K": null, "curie_weiss_temperature_K": -3.9, "model_keeps_the_order": null, "magnon_bandwidth_meV": null, "mean_spins_with_what_they_induce_μB": {"Mn": 5.0}, "chief_couplings": [{"pair": "Mn–Mn", "distance_Å": 5.46, "neighbours": 2, "spins": "opposed", "J_meV": -0.08}, {"pair": "Mn–Mn", "distance_Å": 6.61, "neighbours": 2, "spins": "opposed", "J_meV": -0.02}, {"pair": "Mn–Mn", "distance_Å": 7.63, "neighbours": 4, "spins": "parallel", "J_meV": -0.02}, {"pair": "Mn–Mn", "distance_Å": 7.91, "neighbours": 2, "spins": "opposed", "J_meV": -0.03}, {"pair": "Mn–Mn", "distance_Å": 8.9, "neighbours": 2, "spins": "parallel", "J_meV": -0.02}, {"pair": "Mn–Mn", "distance_Å": 9.26, "neighbours": 2, "spins": "opposed", "J_meV": -0.31}]}, "ground_state": {"method": "r²SCAN+U+rVV10", "program": "dft", "energy_above_hull_meV_per_atom": 96, "magnetic_order": "antiferromagnetic"}, "notes_on_the_results": {"notes": ["They are fitted to E = −Σ J e·e over pairs of unit vectors, so a positive J favours parallel spins. There are 6 couplings, out to 9.3 Å, which take in those of longer bonds. The fit misses the energies by 0.00 meV per spin, where those energies span 0.88 meV per spin.", "All of one atom's couplings add up to: Mn +0.74 meV. In such a sum each counts as positive where it favours this order. In the model, parallel spins lie 0.88 meV per spin above this order, with the structure held.", "Cooled in UppASD, the model ends in a spiral or canted state, 0.01 meV per spin below this order. That gain is 1.5% of the cooled state's energy. In that state the Mn–Mn pairs at 5.46 Å that are opposed in this order have a mean cosine of −0.71, and the Mn–Mn pairs at 8.90 Å that are parallel in this order have a mean cosine of −0.22. The gain is under twice what the fit misses its own energies by, so it doesn't show which state is really lower.", "In a classical Monte Carlo (UppASD) the cooled state orders at 1.3 K, against 2.9 K in mean field. Since that state isn't the collinear order that was calculated, neither of its temperatures is given as a value. The order's stiffness depends on distant couplings, which stand in for all longer ones, so the Monte Carlo's figure is rough."]}, "run_times": {"this_property": ["r²SCAN+U+rVV10 single point, 15 runs (spin-polarised): from 7 s to 23 s (both of those: 32 atoms, 12 k-points) on 16 vCPUs, summing to 3.5 min.", "UppASD, classical Heisenberg Monte Carlo temperature scan with the model's ground state (2 spins and 14 couplings per cell, supercells of some thousands of spins): 49 s on 16 vCPUs (Intel Xeon).", "Together these used 70 vCPU-minutes."]}}